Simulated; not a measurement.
{"formula": "Sr2NiRh3As4", "space_group": "P-4m2", "property": "optical response and colour of a metal", "method": {"name": "r²SCAN", "program": "dft", "known_error": "In our tests on 21 metals, its reflectance near 633 nm missed the measured one by 4 percentage points in the median, but by 19 to 28 in copper, TiN and AuAl₂, and in an earlier test by 38 in VN."}, "notes": ["The spectrum is that of independent particles, without local fields or spin–orbit coupling. The free electrons' damping isn't calculated, but taken as 0.1 eV. The transitions between bands are smeared by 0.1 eV, and their lifetimes, which would smooth peaks and dips, are left out.", "A reflectance is a flat surface's at normal incidence, and the colour is that of its mirror reflection in daylight. They and ε are means over polarisations. The film is free-standing and has that mean ε, and the sunlight is AM1.5G. The sphere is far smaller than the wavelength, and a value for a range is a mean over photon energy.", "The lowest plasmon is taken as the first energy at which ε₁ rises through zero with an ε₂ under 2, or under 5 if that zero is sharp. The strongest peak of energy loss can lie far higher. Over 8 eV ε₁ often grazes zero, so the plasmon can be many eV wide, and another zero could have counted. Its energy hasn't been tested against measurement."], "values": {"unscreened_plasma_energy_of_free_electrons_eV": 4.24, "least_unscreened_plasma_energy_over_polarisations_eV": 2.68, "polarisation_of_plasmon_and_onset": "across c", "lowest_plasmon_eV": 16.14, "interband_onset_eV": null, "reflectance_percent": {"450 nm": 39, "550 nm": 47, "633 nm": 52, "650 nm": 53}, "permittivity_at_633_nm": {"ε1": -3.7, "ε2": 9.6}, "interband_ε2": {"0.5 eV": 59, "0.75 eV": 39, "1 eV": 32, "1.25 eV": 22, "1.5 eV": 15, "2 eV": 9.4, "3 eV": 6.5, "5 eV": 7.0}, "plasmonic_quality_−ε1/ε2_at_633_nm": 0.39, "colour_CIELAB": {"L*": 74, "a*": 1, "b*": 9, "C*": 9}, "sunlight_absorbed_by_an_opaque_piece_percent": 41, "daylight_through_a_10_nm_film_percent": 42, "width_of_hyperbolic_range_eV": 0.0, "absorption_of_a_small_sphere_in_water_um2_per_um3": {"400 to 700 nm": 29, "700 to 1350 nm": 7.2}, "mean_interband_ε2_from_800_to_2500_nm": 31}, "structure": {"cell": {"a": 4.369, "c": 9.74}, "sites": [["Sr", "2g", 0, 0.5, 0.2524], ["Ni", "1a", 0, 0, 0], ["Rh", "1b", 0.5, 0.5, 0], ["Rh", "2g", 0, 0.5, 0.6178], ["As", "1c", 0.5, 0.5, 0.5], ["As", "1d", 0, 0, 0.5], ["As", "2g", 0, 0.5, 0.8776]], "relaxed_in": "r²SCAN", "starting_structure": "a calculated one from the Alexandria database"}, "ground_state": {"method": "r²SCAN", "program": "dft", "energy_above_hull_meV_per_atom": 69, "magnetic_order": "none"}, "notes_on_the_results": {"notes": ["The free electrons' plasma energy is 4.24 eV (4.8 across c and 2.7 along c). The plasmon is given for light polarised across c, where the crystal conducts best. That polarisation's ε₁ first rises through zero at 2.76 eV, but with an ε₂ of 7.7 that is too damped to count as a plasmon. The lowest zero that is sharp, or has little loss, is the plasmon at 16.14 eV.", "Up to 8 eV, the mean ε₂ of the transitions between bands has a local peak of 7.9 at 6.0 eV. For light polarised across c, the ε₂ of the transitions between bands is already over 1 at 0.3 eV, the lowest energy that is looked at, so no onset is given. A clear window, in which it stays under 1 just above the plasmon, is looked for only where the plasmon lies under 5 eV.", "At 633 nm, by axis, ε is −1.7 + 9.9i across c and −7.7 + 9.1i along c. Depending on the polarisation, it reflects 46% across c and 63% along c, a contrast of 17 points.", "Between 0.5 and 5 eV, a small sphere of it in water absorbs with its most prominent peak at 3.21 eV, where its cross-section for each volume is 39 μm² per μm³ and ε is 0.65 + 3.9i for the polarisation that absorbs most. The sphere's plasmon needs ε₁ near −3.5 and a small ε₂.", "From 6.56 eV to 8 eV, the highest that is looked at, ε₁ is negative for one polarisation and positive for another, and that is the widest of several such stretches. But to count as hyperbolic it has to be larger in size than ε₂ in both, and no such range is 0.05 eV wide. Within that stretch it comes nearest at 7.87 eV, where ε is −1.0 + 6.5i across c and 1.4 + 8.0i along c."]}, "run_times": {"this_property": ["r²SCAN single point with independent-particle optics (10 atoms, 294 k-points, 147-point k-mesh for the optics, 163 bands, k·p interpolation between the k-points): 2.0 min on 4 vCPUs (AMD EPYC)."]}}